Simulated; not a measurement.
{"film": "amorphous InGaZnO₄ (cooled at 3 K/ps)", "defect": "one added H", "series": "Added H atoms in amorphous InGaZnO₄ (cooled at 3 K/ps), from site to site", "method": "Plane-wave PAW DFT in our DFT code, at the one k-point (¼, ¼, ¼) and at the film's own fixed lattice. r²SCAN found the structures, with the middle of a smooth cutoff at 330 eV in the searches and then at 540 eV. HSE06, DD-PBE0 and HISS are single points at those structures, at 510 eV. DD-PBE0 has 1/ε∞ = 0.275 of exact exchange, by the film's calculated ε∞, and HISS is a double range-separated hybrid. An even number of electrons was relaxed without spin, and then tested for a lower magnetic state in r²SCAN, but in the hybrids only at saddles with a narrow gap. \"HSE06, relaxed\" is no single point, but has each structure converged again in HSE06. At each charge DFT relaxed starting structures about the site, and for a full shell that stayed there a learned potential proposed more. The lowest form at the site was taken, which needn't be the lowest in the cell. Where hops were searched, it then settled, step by step, into any lower minimum that it reaches with its electrons kept, either over less than 0.2 eV or, if that minimum is no hop away, by a way no higher than its lowest hop. Values are for the settled form unless they say otherwise. H was searched throughout one sphere, of radius 3.5 Å about an O, so its forms lie at different places. At +1 it's a hydroxyl. At −1 it was searched as H⁻ on metal, and separately as a hydroxyl beside two electrons that metals trap within 4.2 Å of the H, and a level takes the lower of those in each method unless it says otherwise. That second search mostly began by drawing two metals together as the O between them made way. It had no learned potential, hops or settling, so how fast its form arises is unknown, and charge 0 wasn't started from it. A formation energy has the Fermi level at the conduction edge, counts O from ½O₂ and H from ½H₂ at rest, and has Kumagai and Oba's correction for a charge's images. A level (q/q′) is the Fermi level at which those charges tie. Levels are counted from the same method's conduction edge in the perfect cell, with its atoms at rest, so a negative one is in the gap and a positive one in the band. That edge is at Γ, from a 2×2×2 mesh. Electrons that spread over more than a quarter of the atoms are the band's, and give no value. Atoms' shares and charges, lengths and harmonic wavenumbers are r²SCAN's. A free energy adds the ideal gas and three modes for each atom that comes or goes, and no other change in the film's vibrations or edges. To see whether the glass itself had relaxed, each full shell's form was undone, with any missing O put back in the best of up to 25 holes. A form one hop away wasn't, and may include such a gain. It's the end of one of the lowest few hops, and others may end lower. In, Ga and Zn count as bonded to O within 2.65, 2.35 and 2.5 Å, and to H within 2.45, 2.2 and 2.25. A bond to O is broken or made if it passes that by 0.15 Å on both sides. Coordinates are in Å from the O, the vacant site, the H or the middle of two H.", "film's_making": "The film is modelled by 8 cubic, periodic and stoichiometric cells of 168 atoms, with no surface and no hydrogen of their own. A learned potential cooled each from a melt, at 3 K/ps from 1,900 to 700 K, at no pressure. r²SCAN relaxed the cells to zero pressure, though a cube keeps a shear stress of about 1 GPa, and aged them: it put a vacancy (neutral, and +2) or a proton at each O, or a hydride beside each metal atom, relaxed, undid that and relaxed again, and kept any form that was over 0.04 eV lower with no O–O or metal–metal bond. A wider search can still find lower ones. A sputtered or ALD film isn't made so, and its structure may differ.", "known_errors": "At 34 sites r²SCAN's search was repeated with twice the effort and another seed. Of their 60 forms, 49 kept their energy within 0.05 eV. Seven came out lower, by up to 0.4 eV (about 30% of r²SCAN's gap), and four higher, by up to 0.75. Forms in five compositions were relaxed again in cells eight times as large, in r²SCAN at the lower cutoff and with no new search. Some bare vacancies then gave their electrons to the band, and fell by 0.4 to 1.5 eV (30% of r²SCAN's gap or more), so the small cell can hold forms that a film wouldn't. They were all three neutral ones whose filled level lay within 0.3 eV of the conduction edge, three of 13 from there to 0.7, and seven of nine at +1 within 0.6, but none of 13 deeper forms. With electrons kept at the defect, 39 levels moved by 0.05 eV (root mean square; 4% of that gap), and 81 formation energies by 0.06, but 20 others, in which more than five atoms move over 0.5 Å, by 0.18 (15%). At the same structures, 16 r²SCAN levels differed in VASP by 0.04 eV, and 40 formation energies by 0.07 (root mean squares; 3 and 5% of the gap). From each method's conduction edge, 29 levels lay on average 0.57 eV higher in r²SCAN than in the RPA with G₀W₀'s edge, and 0.40 higher in HSE06 (19 and 14% of G₀W₀'s gap). DD-PBE0's and HISS's differed from the RPA's by 2 and 5% of it (root mean squares), though their gaps are 17% wider. Those tests were made before the hydroxyl was searched at −1. With about twice the starts its energy stayed within 0.05 eV at 17 of 24 sites, fell at six, by up to 0.3 eV (about 25% of r²SCAN's gap), and rose at one, by 0.4. A site then also starts from the whole cell's other minima, which lowered about one in eight, by a median of 0.3 eV and up to 1.2. Others may be missed by as much. In cells eight times as large, 20 forms with two electrons trapped beside one H were relaxed again too. Five of the nine whose filled level lay over r²SCAN's conduction edge or within 0.3 eV of it gave them to the band, but none of 11 deeper ones. With their electrons kept, their levels moved by 0.05 eV (root mean square; 3% of r²SCAN's gap). With the hydroxyl, 13 r²SCAN levels differed in VASP by 0.02 eV (2% of the gap), and 11 lay on average 0.57 eV over the RPA's, HSE06's 0.36 over, DD-PBE0's 0.04 under and HISS's 0.06 over (19, 12, 1 and 2% of G₀W₀'s gap). The correction for images puts its whole charge at the H, which by a model of two point charges lowers its level by about 0.02 eV.", "lab_check": "We found no measured thermodynamic level or formation energy of this defect in an amorphous film, so those and their trends with composition are unchecked. r²SCAN and HSE06 make H a shallow donor in crystalline ZnO, In₂O₃ and β-Ga₂O₃, as H or muonium is observed to be, while DD-PBE0 and HISS put its (+1/−1) level 0.3 eV under β-Ga₂O₃'s conduction edge. In dense amorphous InGaZnO₄ each method makes the lowest H⁺ stabler than the lowest H⁻ up to the conduction edge, in all eight cells, and in HSE06 no neutral atom was stable at any of 58 sites, as measured carriers and muons imply. A hydroxyl beside two trapped electrons, which was searched after that check, is stabler than the cell's lowest H⁺ at the edge in one of them in DD-PBE0 and HISS, and in none in r²SCAN or HSE06. With no bar set, H⁻'s filled level there (at the 50 or so sites where it stood out from the valence band) was on average 27% shallower in HSE06 than a measured state that grows with H but may be OH's, and 3 to 6% deeper in HISS and DD-PBE0. Five of hydrogen's harmonic wavenumbers in crystalline ZnO and In₂O₃ were 5.3% from measured ones in r²SCAN (root mean square, with the stretches' anharmonicity taken out), which just misses our bar of 5%. HSE06's gap of amorphous InGaZnO₄ is 21% under measured ones, and DD-PBE0's and HISS's are 8 to 9% over.", "cell": {"atoms": "In24 Ga24 Zn24 O96", "side_Å": 12.8, "film's_density_g/cm³": 5.88}, "site": "cell 8, site 166, an O that was chosen at random, apart from its cell's others", "cell's_gap_eV": {"r²SCAN": 1.43, "HSE06": 2.55, "DD-PBE0": 3.5, "HISS": 3.5, "HSE06, relaxed": 2.6}, "calculated_static_permittivity_in_the_correction": 12.8, "charges": [{"charge": "+1", "starting_structures": "58, of which 9 went to another place or bonding", "hydrogen_is": "a hydroxyl", "hydrogen": [{"nearest_O_Å": 0.997, "next_O_Å": 1.7, "between_those_O_Å": 2.69, "nearest_O's_metals": "Ga at 1.88 Å (4 O), In at 2.18 Å (6 O)", "Bader_charge_e": 0.62}], "from_the_chosen_site_Å": 1.93, "film's_change": {"furthest_move": "In by 0.66 Å", "move_over_0.5_Å": "1 In, 1 O and 1 Zn", "bonds_broken": "1 In–O and 1 Zn–O", "bonds_made": "1 In–O"}, "atoms_within_3.5_Å_xyz": "H 0.00 0.00 0.00; O 0.37 -0.92 0.03; O -0.44 1.63 -0.22; Ga 1.94 -0.77 1.05; In -2.37 0.88 -0.30; O 1.75 0.80 1.95; O -2.43 -1.27 -0.02; In -0.84 -2.66 0.56; O -1.50 -0.55 -2.60; In 1.05 2.50 -1.55; Zn -0.03 -1.73 -2.68; O 3.09 -1.23 -0.39; O -1.30 0.50 3.09; Ga 0.35 1.18 3.21", "H's_wavenumbers_cm⁻¹": [3079, 1195, 876], "formation_energy_eV": {"r²SCAN": -0.86, "HSE06": -0.71, "DD-PBE0": -0.33, "HISS": -0.42, "HSE06, relaxed": -0.67}, "of_which_the_images'_correction_in_r²SCAN_eV": 0.1, "to_add_for_a_free_energy_eV": {"for its H, against 0.05 bar of H₂": {"100 °C": 0.44}}}, {"charge": "0", "searched_without": "any start from the hydroxyl beside trapped electrons, which with one electron may be a form too, and the lowest", "starting_structures": "2, of which 1 trapped their charge elsewhere in the film and 1 gave electrons to the conduction band", "no_form": "r²SCAN found none here, and the hybrids weren't tried."}, {"charge": "−1", "searched_as": "H⁻ on metal", "starting_structures": "45, of which 4 went to another place or bonding and 10 gave electrons to the conduction band", "hydrogen_is": "H on metal", "hydrogen": [{"nearest_O_Å": 2.665, "its_metals": "In at 1.90 Å (5 O), Zn at 1.92 Å (4 O)", "Bader_charge_e": -0.46}], "from_the_chosen_site_Å": 3.23, "film's_change": {"furthest_move": "O by 1.89 Å", "move_over_0.5_Å": "2 O", "bonds_broken": "2 In–O and 2 Zn–O", "bonds_made": "2 In–O, 2 Ga–O and 1 Zn–O"}, "atoms_within_3.5_Å_xyz": "H 0.00 0.00 0.00; In 1.59 0.81 -0.66; Zn -0.58 -1.37 1.21; Zn -2.39 -0.02 -0.69; O -1.27 -1.80 -1.50; O 1.35 -2.03 1.36; O -2.50 -0.71 1.24; O -0.80 1.41 2.41; O 1.09 2.69 0.22; O 2.14 -0.70 -2.07; O 0.65 1.96 -2.39; O -2.53 1.96 0.00; O 3.07 0.40 0.85; In -0.89 2.90 1.06; In 0.74 -2.12 -2.39", "H's_wavenumbers_cm⁻¹": [1246, 704, 663], "highest_filled_Kohn–Sham_level_with_over_8%_on_H,_where_near_or_over_the_valence_edge_eV": {"HSE06": -2.37, "DD-PBE0": -3.29, "HISS": -3.23, "HSE06, relaxed": -2.45}, "formation_energy_eV": {"r²SCAN": 1.09, "HSE06": 1.0, "DD-PBE0": 0.61, "HISS": 0.75, "HSE06, relaxed": 0.97}, "of_which_the_images'_correction_in_r²SCAN_eV": 0.09, "a_lower_form_one_hop_away": {"hop": "from H on metal to a hydroxyl", "barrier_in_r²SCAN_eV": 2.06, "formation_energy_eV": {"r²SCAN": 1.02, "HSE06": 0.79, "DD-PBE0": 0.42, "HISS": 0.64, "HSE06, relaxed": 0.76}}, "to_add_for_a_free_energy_eV": {"for its H, against 0.05 bar of H₂": {"100 °C": 0.28}}}, {"charge": "−1", "searched_as": "a hydroxyl beside two trapped electrons", "starting_structures": "96, of which 50 gave electrons to the conduction band, 6 went to another place or bonding and 9 trapped their charge elsewhere in the film", "hydrogen_is": "a hydroxyl", "hydrogen": [{"nearest_O_Å": 0.987, "next_O_Å": 1.77, "between_those_O_Å": 2.74, "nearest_O's_metals": "Ga at 2.00 Å (5 O), In at 2.17 Å (6 O)", "Bader_charge_e": 0.6}], "trapped_electrons": {"of_the_highest_filled_level": "In with 5 O has 19% (and gains 0.58 e), Zn with 4 O has 5% (and gains 0.11 e)", "closest_of_those_metals": "In–Zn at 3.58 Å, against 3.58 in the perfect film"}, "from_the_chosen_site_Å": 1.96, "film's_change": {"furthest_move": "O by 1.94 Å", "move_over_0.5_Å": "2 O, 1 Ga and 1 Zn", "bonds_broken": "2 In–O and 3 Zn–O", "bonds_made": "2 In–O, 3 Ga–O and 1 Zn–O"}, "atoms_within_3.5_Å_xyz": "H 0.00 0.00 0.00; O 0.34 -0.92 -0.02; O -0.55 1.64 -0.40; Ga 2.04 -0.73 1.01; O 1.50 0.86 1.77; In -2.29 0.67 -0.81; In -0.95 -2.60 0.43; O -2.66 -1.35 -0.17; In 0.93 2.53 -1.70; O -1.69 -0.48 -2.69; Zn -0.19 -1.69 -2.80; O 3.05 -1.21 -0.56; Ga 0.19 1.25 3.08; O -1.49 0.62 3.03; O 2.69 2.15 -0.30; O 1.71 -2.20 2.09", "H's_wavenumbers_cm⁻¹": [3270, 1174, 773], "trapped_electrons'_Kohn–Sham_level_eV": {"r²SCAN": 0.38, "HSE06": 0.14, "DD-PBE0": -0.55, "HISS": -0.01, "HSE06, relaxed": -0.44}, "formation_energy_eV": {"r²SCAN": 0.96, "HSE06": 0.94, "DD-PBE0": 0.66, "HISS": 1.1, "HSE06, relaxed": 0.82}, "of_which_the_images'_correction_in_r²SCAN_eV": 0.08, "to_add_for_a_free_energy_eV": {"for its H, against 0.05 bar of H₂": {"100 °C": 0.44}}, "relaxed_at_+1,_in_r²SCAN_at_the_lower_cutoff": {"over_the_form_given_at_+1_eV": 0.89, "film's_furthest_atom_from_its_first_place_Å": 1.81}}], "level_(+1/−1)_from_the_conduction_edge_eV": {"r²SCAN": 0.91, "HSE06": 0.83, "DD-PBE0": 0.47, "HISS": 0.58, "HSE06, relaxed": 0.75}, "that_level_with_each_form_at_−1_eV": {"searched as H⁻ on metal": {"r²SCAN": 0.98, "HSE06": 0.86, "DD-PBE0": 0.47, "HISS": 0.58, "HSE06, relaxed": 0.82}, "searched as a hydroxyl beside two trapped electrons": {"r²SCAN": 0.91, "HSE06": 0.83, "DD-PBE0": 0.5, "HISS": 0.76, "HSE06, relaxed": 0.75}}, "that_level_with_the_lower_forms_one_hop_away_eV": {"r²SCAN": 0.91, "HSE06": 0.75, "DD-PBE0": 0.38, "HISS": 0.53, "HSE06, relaxed": 0.71}, "stable_charge_at_the_conduction_edge,_before_any_hop": {"r²SCAN": "+1", "HSE06": "+1", "DD-PBE0": "+1", "HISS": "+1", "HSE06, relaxed": "+1"}, "those_methods_agree_on_it": true, "notes": ["In the first form at −1, the film doesn't go back once the defect is undone, but in r²SCAN stays 1.01 eV over where it began.", "In the second form at −1, in r²SCAN, HSE06 and HISS, the highest filled level lies over the conduction edge or within 0.3 eV of it, so in a larger cell the band may take its electrons.", "In the second form at −1, the film doesn't go back once the defect is undone, but in r²SCAN stays 1.01 eV over where it began."], "note_on_the_runs": "A run of rough relaxations has up to four, with the time of all and the steps of the longest.", "run_times": ["rough r²SCAN relaxations of a search, in our DFT code, 32 runs (168 to 169 atoms): 51 to 643 s each on 8 vCPUs (AMD EPYC, Intel Xeon).", "relaxations with a learned potential, and not DFT, 2 runs (169 atoms): 7 s each on one shared H100.", "r²SCAN relaxation and single point, in our DFT code, 6 runs (168 to 169 atoms): 213 to 469 s each on 8 vCPUs (AMD EPYC, Intel Xeon).", "single points in HSE06, DD-PBE0, HISS, with the search for lower states, in our DFT code, 3 runs (168 to 169 atoms): 38 to 46 s each on one H200.", "HSE06 relaxation and single point, in our DFT code, 3 runs (168 to 169 atoms): 21 to 26 s each on one H200.", "r²SCAN force constants by finite differences, in our DFT code, 3 runs (169 atoms): 313 to 939 s each on 8 vCPUs (AMD EPYC, Intel Xeon).", "the molecule H₂ in each method, in our DFT code (2 atoms): 149 s on 8 vCPUs (AMD EPYC).", "rough r²SCAN relaxations of a search, in our DFT code, 26 runs (168 to 169 atoms): 112 to 2,168 s each on 4 vCPUs (AMD EPYC, Intel Xeon).", "single points in HSE06, DD-PBE0, HISS, with the search for lower states, in our DFT code (169 atoms): 44 s on one H100.", "HSE06 relaxation and single point, in our DFT code (169 atoms): 24 s on one H100.", "single points in r²SCAN, HSE06, DD-PBE0, HISS, with the search for lower states, in our DFT code (168 atoms): 112 s on one H200.", "single points in HSE06, with the search for lower states, in our DFT code (168 atoms): 37 s on one H200."]}